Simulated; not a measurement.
{"material": "amorphous Si₆₆Zn₁₈Al₁₆ oxide", "nominal_atomic_percent": {"Al": 5.84, "O": 63.5, "Si": 24.09, "Zn": 6.57}, "how_its_cells_were_made": "The learned potential PET-MAD-S 1.6 cooled 6 melts of about 101 atoms (starting temperature 4000 to 4400 K) at 89 to 96 K/ps, with its pressure corrected to DFT's, to 45% of their starting temperature, and then to 300 K in a few ps. VASP, in r²SCAN+rVV10 without spin, then relaxed each glass's atoms and volume at 0 K. Springs kept the hot anions from pairing. So fast a quench leaves more disorder than a real glass has, and the composition may really crystallise or unmix.", "cell": "Number 3 of 6. One cell's values scatter about the glass's.", "atoms_in_the_cell": {"Al": 6, "O": 64, "Si": 24, "Zn": 7}, "structure": {"method": "A learned potential's quench, last relaxed in r²SCAN+rVV10 by our DFT code.", "cubic_cell_side_angstrom": 11.206, "positions_angstrom": {"Al": [[9.37, 9.27, 1.79], [6.43, 1.47, 7.31], [4.77, 5.73, 2.46], [7.1, 9.87, 10.08], [7.29, 0.7, 1.41], [1.87, 4.83, 8.24]], "O": [[4.45, 9.45, 0.27], [3.39, 4.06, 7.62], [9.26, 4.34, 5.76], [6.03, 1.43, 2.34], [10.22, 1.16, 0.02], [1.6, 1.16, 3.59], [3.87, 0.52, 10.44], [10.07, 8.66, 3.23], [7.27, 2.82, 6.68], [1.47, 4.78, 9.91], [1.45, 8.4, 1.93], [8.23, 2.29, 1.27], [8.32, 10.63, 1.83], [10.49, 3.6, 1.04], [9.26, 6.72, 4.78], [3.36, 10.0, 5.88], [7.1, 6.51, 6.06], [0.8, 3.72, 3.12], [8.24, 8.87, 6.35], [2.34, 6.61, 8.19], [5.77, 1.7, 8.91], [2.74, 0.12, 8.02], [3.6, 2.32, 2.38], [1.28, 2.17, 7.51], [8.24, 4.62, 8.24], [0.47, 5.64, 0.96], [0.48, 7.37, 10.31], [9.47, 4.65, 2.96], [2.31, 10.85, 1.29], [6.59, 8.3, 11.05], [8.77, 10.18, 10.32], [7.61, 0.21, 7.11], [8.1, 6.87, 9.71], [4.33, 7.15, 10.03], [3.09, 5.35, 2.66], [5.28, 4.61, 5.76], [4.9, 1.03, 6.47], [8.96, 7.89, 0.86], [3.82, 8.86, 8.2], [9.42, 6.79, 7.49], [7.32, 5.79, 0.81], [0.63, 4.56, 7.01], [4.17, 0.35, 4.09], [5.19, 2.52, 0.16], [6.47, 0.19, 10.98], [11.12, 10.65, 9.38], [4.75, 6.4, 7.53], [4.72, 7.03, 1.34], [0.37, 7.86, 5.25], [11.19, 2.49, 5.22], [2.01, 9.53, 10.61], [10.18, 5.33, 9.79], [0.14, 6.15, 3.26], [6.64, 9.47, 8.46], [5.4, 6.48, 3.9], [2.88, 5.77, 5.67], [10.4, 1.64, 2.73], [7.33, 4.83, 4.11], [1.38, 9.09, 7.39], [5.94, 9.95, 5.76], [3.11, 2.71, 4.96], [5.57, 4.11, 2.16], [9.92, 2.69, 7.5], [10.86, 9.97, 0.74]], "Si": [[0.38, 2.21, 3.68], [5.08, 2.59, 1.79], [8.89, 5.08, 4.41], [6.22, 5.67, 4.97], [0.37, 5.79, 10.51], [10.73, 7.46, 4.01], [9.02, 5.9, 8.83], [5.33, 1.27, 10.35], [4.65, 10.92, 5.51], [11.0, 4.74, 2.2], [3.82, 7.28, 8.51], [10.16, 10.85, 10.65], [3.16, 1.59, 3.77], [9.87, 2.15, 1.26], [4.07, 5.2, 6.65], [7.83, 7.09, 0.09], [3.25, 10.48, 11.2], [0.12, 3.04, 6.76], [2.8, 9.85, 7.39], [8.49, 7.3, 6.26], [4.96, 7.93, 0.09], [7.1, 9.91, 6.95], [8.6, 3.56, 7.07], [1.27, 9.59, 0.94]], "Zn": [[3.21, 2.07, 6.92], [0.95, 0.61, 8.44], [1.64, 7.2, 6.36], [7.57, 4.16, 1.68], [0.73, 8.72, 9.11], [2.52, 4.46, 4.23], [1.94, 6.66, 2.06]]}}, "density": {"method": "The volume that VASP's r²SCAN+rVV10 gave after the learned potential's quench.", "known_error": "It was 4% from the measured density (root mean square) in 45 oxide glasses and dense films.", "g_per_cm3": 2.73}, "thermal_conductivity": {"method": "Calculated by the harmonic theory of Allen and Feldman, in r²SCAN+rVV10 without spin, by our plane-wave PAW DFT code. That relaxed the cell's atoms again at its volume, to 0.003 eV/Å, and found its force constants by perturbation theory, at 500 eV and Γ. They were interpolated to 4×4×4 wavevectors, with the long-ranged forces of the Born charges. A mode's diffusivity sums its couplings to the others by the heat flux, and we gave that sum's delta function a Gaussian's standard deviation of 1.4 meV, which is four spacings of the lower half of the modes. The modes have Bose–Einstein statistics, and the structure is frozen at every temperature. Anharmonicity, the long free paths of sound waves, any electrons' heat and a film's interfaces are left out.", "known_error": "It usually reads low, and it failed its check on films. For about 55 bulk oxide glasses at room temperature, it gave a median 0.8 of the measured value, and 0.65 to 1.1 for eight in ten. About a quarter of those were measured as diffusivities, which we multiplied by our own heat capacities. For 19 oxide and nitride films the median was 0.8 too, but that range was 0.5 to 1.6, and it predicted the changes between one laboratory's films no better than assuming none. In–Zn and In–Ga–Zn oxides read 0.45 to 0.75, and no oxide of Hf or Zr could be checked. Other temperatures are nearly unchecked, and the cold values can be much lower still, as Si₃N₄'s was at 100 K.", "at_300_k_w_per_m_k": 0.782, "along_x_y_and_z_at_300_k_w_per_m_k": [0.788, 0.734, 0.823], "by_temperature_w_per_m_k": {"100 K": 0.385, "150 K": 0.538, "200 K": 0.645, "250 K": 0.723, "300 K": 0.782, "400 K": 0.863, "500 K": 0.913, "600 K": 0.946}}, "dielectric_response": {"method": "Perturbation theory in r²SCAN+rVV10 by our DFT code, on a shifted 2×2×2 mesh, with the ions' part from the harmonic modes at Γ. One soft mode can dominate that part in a cell.", "known_error": "These weren't themselves checked against measurements. In 356 oxide cells both constants were a median 2% above those of a method in VASP, whose static constant erred by about 25% against measured oxides. That one was 1.6 to 1.8 times too high for five of nine films with much La or Zr, and only 0.4 to 0.6 of the four highest measured constants, those of Nb₂O₅, SrTa₂O₆, LaLuO₃ and a bismuth borate.", "electronic_dielectric_constant": 2.4, "static_dielectric_constant": 5.7, "mean_born_charges_e": {"Al": 2.7, "O": -1.65, "Si": 3.15, "Zn": 2.02}}, "run_times": ["r²SCAN+rVV10 relaxation, perturbation theory with a field and Allen–Feldman sums in our DFT code (101 atoms): 461 s on 16 vCPUs (AMD EPYC)."]}